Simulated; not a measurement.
{"formula": "NiRuRhIr", "space_group": "R3m", "property": "altermagnetism and spin splitting", "method": {"name": "r²SCAN", "program": "dft", "known_error": "Its classing of a given order agreed with a second analysis for all 137 antiferromagnets in our tests, so it is as sure as the calculated order and structure."}, "notes": ["The values leave out spin–orbit coupling.", "The remaining notes are on the crystal's structure and ground state.", "r²SCAN can give a metal moments that are too large, or that the real one lacks, and can choose the wrong order."], "caution": "The crystal's structure or ground state is in some doubt; see the notes after the results.", "values": {"is_altermagnet": false, "largest_spin_moment_within_a_sphere_μB": 0.68}, "structure": {"cell": {"a": 2.683, "c": 25.356}, "sites": [["Ni", "3a", 0, 0, 0], ["Ru", "3a", 0, 0, 0.1661], ["Rh", "3a", 0, 0, 0.5844], ["Ir", "3a", 0, 0, 0.4146]], "relaxed_in": "r²SCAN", "starting_structure": "a calculated one from the Alexandria database"}, "ground_state": {"method": "r²SCAN", "program": "dft", "energy_above_hull_meV_per_atom": 68, "magnetic_order": "antiferromagnetic", "kind_of_order_is_decided_in_this_method": false}, "notes_on_the_results": {"notes": ["In the calculated order, spins are parallel out to 8.05 Å, and opposed in all of the Ni–Ni pairs at 8.59 Å and in all at 9.00 Å. The real crystal's pattern can be another.", "It isn't an altermagnet, since a translation takes one spin's atoms to the other's, which makes the two spins' bands the same at every k-point. None of the orders that were searched is one.", "The remaining notes are on the crystal's structure and ground state.", "The magnetic order is undecided, since the lowest states are too close to rank with confidence."]}}